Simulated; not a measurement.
{"formula": "C8H7BrO", "space_group": "Cc", "property": "relaxed structure and formation energy", "method": {"name": "r²SCAN+rVV10", "program": "dft", "known_error": "On molecular and organic crystals with hydrogen in our tests, none with a Hubbard U, it put 14 formation energies 0.1 eV per atom below their measured enthalpies, and made volumes 5% too small, on average. Its competing phases and elements may have used any of our builds. Put on one zero, their energies agreed within 0.13 meV per atom in nine of ten, but about one magnetic run in fifty ended in another state."}, "notes": ["The hull is built from a list of measured and predicted phases of these elements, in the same method. Most of those were relaxed by a learned potential and then loosely by DFT, which in a few left the potential's cell as it was.", "The formation energy leaves out zero-point energy, which matters with so much hydrogen.", "The cohesive energy is relative to free atoms, and not to free molecules.", "An organic compound can lie far above the hull and still keep, since its bonds change only over high barriers.", "The groups are judged by their atoms' distances, and leave out bonds to metals.", "A label such as C1 counts that element's sites, in the structure's order.", "The formation energy is relative to graphite, H₂ molecules, O₂ molecules and solid Br₂.", "Our list of phases has no other structure of this formula, so none was compared.", "In a crystal of molecules, the gap in r²SCAN+rVV10 was typically 35 to 45% narrower than by G₀W₀ in our tests."], "values": {"formation_energy_eV_per_atom": -0.122, "energy_above_hull_meV_per_atom": 197, "cohesive_energy_eV_per_atom": 4.97, "band_gap_eV": 3.37, "gap_is_direct": false, "least_direct_gap_eV": 3.41, "density_g_per_cm3": 1.85, "volume_Å3_per_atom": 10.52, "magnetic_order": "none", "covalent_groups_of_non_metals_per_formula_unit": {"C8H7BrO": 1}, "dimensions_of_bonding": 0, "is_polar": true, "nearest_neighbours_Å": {"C–H": 1.08, "C–O": 1.23, "C–C": 1.39, "C–Br": 1.89}, "neighbours": {"C1, C2, C3 and C8": "1 H at 1.08 Å and 2 C at 1.39 to 1.40 Å (C–C–C 119 to 121°)", "C4": "3 C (2 at 1.40 and 1 at 1.49 Å)", "C5": "1 O at 1.23 Å and 2 C at 1.49 and 1.50 Å", "C6": "3 H (2 at 1.09 and 1 at 1.10 Å) and 1 C at 1.50 Å", "C7": "2 C at 1.39 Å (121° apart) and 1 Br at 1.89 Å", "H1, H2, H3, H4, H5, H6 and H7": "1 C at 1.08 to 1.10 Å", "O": "1 C at 1.23 Å", "Br": "1 C at 1.89 Å"}, "lowest_mixture_of_other_formulas": [{"formula": "C", "share_of_atoms": 0.412}, {"formula": "CH4", "space_group": "I-43m", "share_of_atoms": 0.294, "formation_energy_eV_per_atom": -0.258, "structure_is_from": "the Materials Project"}, {"formula": "(H3O)Br", "space_group": "R3m", "share_of_atoms": 0.294, "formation_energy_eV_per_atom": -0.827, "structure_is_from": "the Materials Project"}], "energy_above_that_mixture_meV_per_atom": 197}, "measured": ["Measured at 173 K: a = 18.635 Å, b = 6.955 Å, c = 5.904 Å and β = 96.36° (Britton and Brennessel, Acta Crystallographica C, 2004; COD 2014254). The relaxed volume is 5.9% smaller. In the measured cell, the relaxed fractional coordinates put every atom but H within 0.07 Å of its measured place, and every H within 0.32 Å. A measured place of H is often rough, above all where it was found with X-rays, which hardly see H and put it too near the atom that it is bonded to.", "Measured: volume 11.18 Å³/atom (173 K, diffraction)."], "structure": {"cell": {"a": 18.412, "b": 6.743, "c": 5.795, "beta": 95.91}, "sites": [["C", "4a", 0, 0.1784, 0], ["C", "4a", 0.0335, 0.3209, 0.5731], ["C", "4a", 0.0723, 0.1932, 0.9543], ["C", "4a", 0.0898, 0.2627, 0.7397], ["C", "4a", 0.1667, 0.2711, 0.6826], ["C", "4a", 0.226, 0.2254, 0.8719], ["C", "4a", 0.4452, 0.2629, 0.3315], ["C", "4a", 0.4611, 0.1904, 0.1175], ["H", "4a", 0.0476, 0.3758, 0.4079], ["H", "4a", 0.1147, 0.1517, 0.0891], ["H", "4a", 0.2263, 0.0659, 0.909], ["H", "4a", 0.2175, 0.3027, 1.0321], ["H", "4a", 0.2787, 0.2663, 0.8172], ["H", "4a", 0.4175, 0.1447, -0.0116], ["H", "4a", 0.4864, 0.3776, 0.6651], ["O", "4a", 0.1804, 0.3091, 0.4847], ["Br", "4a", 0.3468, 0.2813, 0.398]], "relaxed_in": "r²SCAN+rVV10", "before_relaxation": {"source": "a measured one from the Crystallography Open Database", "space_group": "Cc", "cell": {"a": 18.635, "b": 6.955, "c": 5.904, "beta": 96.36}, "sites": [["C", "4a", 0, 0.1779, 0], ["C", "4a", 0.0318, 0.3215, 0.5832], ["C", "4a", 0.071, 0.1922, 0.9555], ["C", "4a", 0.0885, 0.2618, 0.7445], ["C", "4a", 0.1637, 0.2709, 0.6872], ["C", "4a", 0.224, 0.2312, 0.8722], ["C", "4a", 0.4453, 0.2617, 0.3361], ["C", "4a", 0.4608, 0.1895, 0.1282], ["H", "4a", 0.0425, 0.3703, 0.4405], ["H", "4a", 0.1086, 0.1546, 0.0689], ["H", "4a", 0.2189, 0.1008, 0.9312], ["H", "4a", 0.2221, 0.3243, 0.9959], ["H", "4a", 0.2705, 0.2426, 0.81], ["H", "4a", 0.423, 0.148, 0.0178], ["H", "4a", 0.4886, 0.3728, 0.6411], ["O", "4a", 0.176, 0.307, 0.4928], ["Br", "4a", 0.3484, 0.2794, 0.4021]]}}, "notes_on_the_results": {"notes": ["DFT reaches this structure both by itself and after a learned potential has taken the relaxation's first steps. No distortion of lower symmetry was looked for, except any that an order of spins or orbitals brings, so the crystal may be unstable against one.", "Its volume ends 6% smaller than in the measured structure from which it began. The calculation leaves out thermal and zero-point expansion.", "The strongest bonds, judged by their lengths, form separate C₈H₇OBr groups, and the shortest contact between those is H–H at 2.42 Å. Between atoms other than H it is O–Br at 3.16 Å.", "No moments survive from a start with parallel spins.", "The band gap is indirect, from the zone-boundary point k = (0.5, 0.5, −0.5) to Γ. The least direct gap lies at a point near k = (0.42, 0.39, 0.36). Here k is in the reciprocal axes of the conventional cell."]}, "run_times": {"relaxation_and_ground_state": ["The learned potential PET-MAD, first guess at the structure, which DFT may not use (34 atoms): 30 s on 4 vCPUs (AMD EPYC).", "r²SCAN+rVV10 single point, 2 runs (34 atoms, 24 k-points, spin-polarised): 10 s each on 16 vCPUs (AMD EPYC).", "r²SCAN+rVV10 relaxation, 4 runs (34 atoms): from 9 s (24 k-points, 2 steps) to 17 s (24 k-points, 12 steps) on 16 vCPUs (AMD EPYC), summing to 56 s.", "r²SCAN+rVV10 single point with band energies, 3 runs (34 atoms, 24 k-points): from 6 s (bands at 15 k-points) to 19 s (bands at 57 k-points) on 16 vCPUs (AMD EPYC), summing to 38 s.", "Together these used 32 vCPU-minutes."]}}